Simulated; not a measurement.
{"formula": "HgPa2F9", "space_group": "P6/mmm", "property": "electric field gradients and quadrupole couplings", "method": {"name": "r²SCAN", "program": "dft", "known_error": "In our tests on 74 crystals, none a known magnet or with a U, 83 quadrupole couplings lay typically 10% from the measured ones, but small ones can be far off, and in four salts with nearly degenerate d orbitals Fe's Mössbauer splittings were mostly 1.6 to 3 times too large."}, "notes": ["The gradients are for atoms at rest. Vzz is the tensor's principal value of largest size. A coupling is the size of eQVzz/h, for the isotope's tabulated quadrupole moment Q (Stone, IAEA, INDC(NDS)-0833, 2021). A site's number counts its element's sites in the structure's order. The gradients are calculated with harder PAW data than usual, which can change the gradients at elements other than Hg by about a tenth.", "Spin–orbit coupling is left out, which can move the gradients at and beside Hg and Pa. In our tests it moved some heavy elements' by next to nothing, and Bi's in Bi₂Se₃ by over half.", "The remaining notes are on the crystal's structure and ground state.", "Few compounds of Pa have been made, so a missing competing phase is likelier than usual.", "A partly filled 5f shell has several states in r²SCAN, and a calculation can end in one that is up to 0.1 eV per atom above the lowest, with another gap and another ranking of the magnetic orders.", "r²SCAN puts the filled 5f levels of protactinium too high and the empty ones too low, so the real gap may be much wider than r²SCAN's, as it was by 1.5 to 2 eV in our tests of three dioxides.", "r²SCAN can choose the wrong magnetic order, or give one to a crystal that really has none."], "caution": "The crystal's structure or ground state is in some doubt; see the notes after the results.", "values": {"sites": {"Pa": {"Vzz_1e21_V_per_m2": null}, "F1": {"Vzz_1e21_V_per_m2": 8.42, "asymmetry": 0.39}, "F2": {"Vzz_1e21_V_per_m2": -5.97, "asymmetry": 0.53}}}, "structure": {"cell": {"a": 7.9, "c": 3.55}, "sites": [["Hg", "1a", 0, 0, 0], ["Pa", "2c", "1/3", "2/3", 0], ["F", "3f", 0.5, 0, 0], ["F", "6m", 0.2261, 0.4522, 0.5]], "relaxed_in": "r²SCAN", "starting_structure": "a calculated one from the Open Quantum Materials Database"}, "ground_state": {"method": "r²SCAN", "program": "dft", "energy_above_hull_meV_per_atom": 97, "magnetic_order": "antiferromagnetic"}, "notes_on_the_results": {"notes": ["In 10²¹ V/m², Vzz comes out as −38.8 (asymmetry 0.00) at Pa. That isn't given as a value, since the f shell may be partly filled, and this calculation can't be relied on for which of its orbitals are filled.", "The gradients are those of the magnetic state, whose order, uneven filling of the orbitals or slight distortion can give a site a gradient or an asymmetry that the structure's symmetry forbids. Where it makes a site's atoms differ, the largest is given. Vzz runs from −5.97 to −5.65 at F2. An NQR line leaves out the hyperfine field of that order, which would split it.", "The remaining notes are on the crystal's structure and ground state.", "The ground state's moments on protactinium are the spins alone, without the orbital moments that spin–orbit coupling brings. The real moments on protactinium, and their order, may be quite different, or they may vanish.", "In its magnetic order, a distortion shifts atoms by up to 0.02 Å, which is averaged out in the structure that is given.", "The ground state's band edges weren't searched for again with spin–orbit coupling, so its gap with that may be too wide."]}, "run_times": {"this_property": ["r²SCAN single point with electric field gradients (48 atoms, 196 k-points, spin-polarised, 800 eV cutoff): 8.8 min on 16 vCPUs (Intel Xeon)."]}}